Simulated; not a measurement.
{"formula": "K3SbTe4", "space_group": "I-43m", "property": "band gap", "method": {"name": "HSE06, without phonons or spin–orbit coupling, but for the values that name the coupling", "program": "dft", "known_error": "In our tests on 150 semiconductors to which it gave 1 to 4 eV, HSE06 missed the measured gap by 0.3 eV on average, and was up to about 1 eV too narrow in ionic ones."}, "notes": ["The change that spin–orbit coupling makes to the gap is from HSE06 made self-consistent with it.", "In our tests on 16 gaps under 4 eV, HSE06 with the coupling was 0.2 eV narrower than measured on average, and it can be 1 eV narrower in an ionic crystal."], "structure": {"cell": {"a": 8.438}, "sites": [["K", "6b", 0, 0.5, 0.5], ["Sb", "2a", 0, 0, 0], ["Te", "8c", 0.188, 0.188, 0.188]], "relaxed_in": "r²SCAN+rVV10", "starting_structure": "a calculated one from the Alexandria database"}, "values": {"band_gap_eV": 1.02, "gap_type": "direct", "valence_top_at": "H", "conduction_bottom_at": "H", "least_direct_gap_eV": 1.02, "band_gap_with_spin_orbit_eV": 0.97, "least_direct_gap_with_spin_orbit_eV": 0.97}, "ground_state": {"method": "r²SCAN+rVV10", "program": "dft", "energy_above_hull_meV_per_atom": 20, "band_gap_eV": 0.55, "band_gap_with_spin_orbit_eV": 0.51, "magnetic_order": "none"}, "notes_on_the_results": {"notes": ["The coupling changes the ground state's gap by at most a third, and on average narrows its direct gaps by under a third of the least one, so the bands are taken not to be inverted by it."]}, "run_times": {"this_property": ["HSE06 single point (8 atoms, 4×4×4 k-mesh): 23 s on 16 vCPUs (Intel Xeon).", "HSE06+SOC single point with band energies (8 atoms, 4×4×4 k-mesh, bands at 1 k-point): 3.2 min on 32 vCPUs (Intel Xeon).", "Together these used 1.8 vCPU-hours."]}}